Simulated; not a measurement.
{"formula": "SrPt3Al2", "space_group": "P6/mmm", "property": "electric field gradients and quadrupole couplings", "method": {"name": "r²SCAN", "program": "dft", "known_error": "In our tests on 74 crystals, 83 quadrupole couplings of various elements lay typically 10% from the measured ones, and within 25% four times in five, though small ones can be far off."}, "notes": ["The gradients are for atoms at rest. Vzz is the tensor's principal value of largest size. A coupling is the size of eQVzz/h, for the isotope's tabulated quadrupole moment Q (Stone, IAEA, INDC(NDS)-0833, 2021).", "Spin–orbit coupling is left out, which can move the gradients at and beside Pt. In our tests it moved some heavy elements' by next to nothing, and Bi's in Bi₂Se₃ by over half."], "caution": "Some of these results are doubtful; see the notes after them.", "structure": {"cell": {"a": 5.69, "c": 3.902}, "sites": [["Sr", "1a", 0, 0, 0], ["Pt", "3g", 0.5, 0, 0.5], ["Al", "2c", "1/3", "2/3", 0]], "relaxed_in": "r²SCAN", "starting_structure": "a measured one from the Crystallography Open Database"}, "values": {"sites": {"Sr": {"Vzz_1e21_V_per_m2": 2.74, "asymmetry": 0.0, "isotope": "87Sr", "quadrupole_coupling_size_MHz": 20.2, "highest_NQR_line_MHz": 3.37}, "Pt": {"Vzz_1e21_V_per_m2": null}, "Al": {"Vzz_1e21_V_per_m2": -2.23, "asymmetry": 0.0, "Vzz_axis": "along c", "isotope": "27Al", "quadrupole_coupling_size_MHz": 7.89, "highest_NQR_line_MHz": 2.37}}}, "ground_state": {"method": "r²SCAN", "program": "dft", "energy_above_hull_meV_per_atom": 0, "magnetic_order": "none"}, "notes_on_the_results": {"notes": ["In 10²¹ V/m², Vzz comes out as −10.5 (asymmetry 0.48) at Pt. That isn't given as a value, since it's what is left of large parts that cancel, on which our codes have disagreed.", "By Löwdin's projections, Al's p orbital along the axis of Vzz holds 0.82 electrons, and the two across it 0.73 each on average. These counts move charge from anions to cations, so they compare only between sites with like neighbours, and to about 0.03 electron. So small an imbalance says little about the gradient.", "At Sr, a coarser mesh of k-points may change the gradient by up to a quarter, or by 0.04 × 10²¹ V/m² where it is small."]}, "run_times": {"this_property": ["r²SCAN single point with electric field gradients (6 atoms, 4,725 k-points): 8 s on 16 vCPUs (AMD EPYC).", "r²SCAN single point with electric field gradients (6 atoms, 1,936 k-points): 9 s on 4 vCPUs (AMD EPYC).", "r²SCAN single point (6 atoms, 1,053 k-points): 9 s on 4 vCPUs (AMD EPYC).", "Together these used 3.3 vCPU-minutes."]}}